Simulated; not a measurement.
{"formula": "AgGaTeSe", "space_group": "Cc", "property": "point defect", "of": {"defect": "Ni on Ga's site"}, "method": {"name": "r²SCAN+rVV10 supercell at one k-point, searched from several starting structures in PBEsol, corrected for its size, and set against HSE06's band edges", "program": "VASP 6.6.1, with our DFT code for the band edges and the permittivity, and pydefect 0.10.1 for the correction", "known_error": "Twenty-nine levels of Ti to Cu, nearly all in tetrahedral semiconductors, were 0.2 eV from measured ones on average, but both in gaps of over 3.5 eV were 0.8 too high; formation energies were 0.5 eV off for Schottky and Frenkel pairs, nearly all in halides, and a like calculation of neutral oxygen vacancies was 0.8 eV off."}, "notes": ["Charges from +3 to −3 were calculated, in a supercell of 48 atoms whose images lie 11.2 Å apart. There, at one mean-value k-point, away from Γ, VASP relaxed 33 defect structures with PBEsol, and then, with r²SCAN+rVV10, the best at each charge that the defect held. A relaxation stops, often at its first step in the second functional, once it is predicted to gain under 4 meV more in the first or 8 meV in the second, and that gain is counted. One that runs out of steps may have up to 50 meV left. The size correction (after Kumagai and Oba) uses a static permittivity of 11.2 to 11.7 by axis.", "Where Ni has a partly filled d or f shell, its levels are less sure, since r²SCAN misplaces such a shell.", "Only the nearest neighbours are listed, so longer bonds may be left out.", "The remaining notes are on the crystal's structure and ground state.", "r²SCAN+rVV10 puts Cu's and Ag's filled d levels too high, so such a compound's gap is typically 0.6 to 1.1 eV too narrow, and can close."], "caution": "Some of these results are doubtful; see the notes after them.", "structure": {"cell": {"a": 8.706, "b": 8.704, "c": 7.113, "beta": 126.12}, "sites": [["Ag", "4a", 0, 0.135, 0], ["Ga", "4a", 0.0229, 0.3848, 0.4991], ["Te", "4a", 0.152, 0.1351, 0.7505], ["Se", "4a", 0.1268, 0.3899, 0.2485]], "relaxed_in": "r²SCAN+rVV10", "starting_structure": "a calculated one from the Open Quantum Materials Database"}, "values": {"host_band_gap_eV": 1.29, "stable_charges": [0, -1], "transition_levels": [{"charges": "0/-1", "above_valence_band_eV": 0.48, "below_conduction_band_eV": 0.81}], "formation_energy_with_fermi_level_at_valence_band_top_eV": {"0": 1.02, "-1": 1.5, "-2": 3.11}, "formation_energy_with_fermi_level_in_mid_gap_eV": 0.86, "growth_for_these_energies": {"favours_the_defect": "most", "chemical_potentials_from_elements_at_0_K_eV": {"Ni": -0.25, "Ga": -0.72}, "in_equilibrium_with": ["the phases into which the crystal would decompose, in its place", "elemental Ag", "solid AgGaTe₂ from the Materials Project", "solid NiTe₂ from the Materials Project"]}, "unpaired_electrons": {"0": 3, "-1": 2}, "capture_of_a_carrier": {"charge_before": 0, "captures": "electron", "zero_phonon_line_eV": 0.81, "relaxation_energy_eV": 0.14, "mean_phonon_energy_meV": 17, "huang_rhys_factor": 8.0, "classical_barrier_to_nonradiative_capture_eV": 0.82, "emission_peak_if_radiative_eV": 0.67, "emission_width_at_300_K_eV": 0.2}}, "ground_state": {"method": "r²SCAN+rVV10", "program": "our DFT code", "energy_above_hull_meV_per_atom": 12, "magnetic_order": "none"}, "notes_on_the_results": {"notes": ["Aligned by the mean electrostatic potential, HSE06's valence-band top lies 0.30 eV below r²SCAN+rVV10's, and its conduction-band bottom 0.24 eV above r²SCAN+rVV10's, whose gap is 0.75 eV with the supercell's settings. These values leave out spin–orbit coupling, which narrows the ground state's gap by 0.09 eV. Unless it is said below, a deep level stays put while those edges move, so its depth changes by that edge's shift.", "No positive state was found to be stable in the gap (though the crossing (+1/0) lies only 0.28 eV inside the valence band).", "At a charge of −1, with two unpaired electrons and 72% of the atoms' spin on one Ni, it has 2 Se at 2.35 Å and 2 Te at 2.56 Å, where Ga had 2 Se at 2.43 Å and 2 Te at 2.61 Å. At a charge of 0, with three unpaired electrons and 53% of the atoms' spin on one Ni, it has 2 Se at 2.34 Å and 2 Te at 2.53 Å, where Ga had 2 Se at 2.43 Å and 2 Te at 2.61 Å.", "These energies put the crystal 12 meV per atom above its competing phases of other formulas, which is within the functional's error, so it is taken as level with them, which narrows the chemical potentials' range or fixes them.", "At a charge of 0 the defect can capture an electron from the conduction-band bottom, which frees 0.81 eV. The atoms then move, by 2.8 amu^½ Å in mass-weighted distance, and give 0.14 eV to phonons, so the emission peaks at 0.67 eV. Of that relaxation, 0.05 eV is the correction for the cell's size, mostly for the ions' polarisation beyond it. The motion and its forces are only those within the cell. By the forces that set off that motion, the phonons' mean energy is 17 meV, and so the Huang–Rhys factor is 8.0. That makes the band 0.11 eV wide at half its height in the cold, and 0.20 eV at 300 K. The two states' parabolas cross 0.82 eV up, which is the classical barrier to capture without light. Any error in HSE06's gap passes into these energies. Stiff modes rule the phonons' mean energy, so the Huang–Rhys factor is a lower bound. This isn't the light of a transition within Ni's own d or f shells, which wasn't calculated. In our tests in GaN, this method's emission peaks were 0.15 to 0.9 eV too low.", "These numbers aren't settled, and are only for information. With the Fermi level at the valence-band top, the formation energy came out at 1.80 eV at a charge of +2 and 1.31 eV at +1.", "With the Fermi level at the valence-band top, the formation energy is 2.27 eV at a charge of +3 and 5.40 eV at −3. By these runs those charges are never stable, and in a larger cell the defect may not keep them."]}, "run_times": {"this_property": ["Our DFT code, r²SCAN single point, 2 runs (8 atoms): 15 s (48 k-points) and 31 s (180 k-points) on 4 vCPUs (AMD EPYC).", "Our DFT code, r²SCAN single point with band energies (8 atoms, 5×5×5 k-mesh, bands at 171 k-points): 18 s on 16 vCPUs (AMD EPYC).", "Our DFT code, r²SCAN single point with band energies, 2 runs (8 atoms): 15 s (80 k-points, bands at 4 k-points) and 20 s (5×5×5 k-mesh, bands at 5 k-points) on 4 vCPUs (AMD EPYC).", "Our DFT code, HSE06 single point with band energies (8 atoms, 75 k-points, bands at 1 k-point): 1.8 min on 16 vCPUs (AMD EPYC).", "Our DFT code, HSE06 single point (8 atoms, 75 k-points): 94 s on 16 vCPUs (AMD EPYC).", "Our DFT code, r²SCAN DFPT Γ-point phonons, permittivity and Born charges with their ground state (8 atoms, 5×5×5 k-mesh, 294-point k-mesh for the density and further k-points of its own for the field's response): 3.2 min on 16 vCPUs (AMD EPYC).", "pydefect, finite-size charge corrections, 37 runs: 2 to 3 s each on 4 vCPUs, summing to 77 s.", "Its runs, timed or not, include those on the perfect crystal, and any on an element, but not those behind its hull of competing phases."]}}